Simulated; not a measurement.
{"stack_from_the_bottom_up": "Cu(111) | about 12 C atoms per nm² | Cu(111)", "subject": "The electrical resistance and the adhesion of a join that holds foreign atoms, such as an etch, a precursor or the air leaves, as at the floor of a via in a chip's wiring.", "series": ["Conductors on both sides of about 12 C atoms per nm² (what changes is the conductor)", "C between two crystals of Cu(111) (what changes is its amount)", "About 12 foreign atoms per nm² between two crystals of Cu(111) (what changes is their element)"], "method": {"structure": "Plane-wave PAW r²SCAN in our DFT code, at 0 K, with a smooth cutoff centred on 450 eV and no spin–orbit coupling. The slab has 125 atoms and 66 Å², with vacuum beyond it and a dipole correction. Its crystals share one plane lattice, at which each bulk was relaxed along the normal. Each lead's outer planes keep that bulk's spacing, and the upper ones move as one block. The rest was relaxed with 12 k-points in the plane and 0.2 eV of Gaussian smearing, without spin.", "search": "The learned potentials PET-MAD-XS and PET-MAD proposed forms, in 2,565 relaxations and short anneals. Those varied each crystal's translation and twin, the foreign atoms' places, and the number of each lead's atoms at its face (by whole formula units), which come from or go to its bulk. The first, independent searches ended 0.02, 0.05, 0.53 and 0.53 J/m² over PET-MAD's lowest, and others went on from their forms, so a lower one may well exist. r²SCAN relaxed 12 forms, and the lowest that kept both leads' crystals whole is given. The faces, their orientation and the repeat were chosen, and the foreign atoms were kept at the join and from forming a gas's molecules, so their loss wasn't tried.", "resistance": "Landauer transmission at zero bias between two semi-infinite perfect crystals, from plane-wave PAW DFT in our DFT code, in r²SCAN, PBEsol and LAK (the meta-GGA of Lebeda, Aschebrock and Kümmel), all on one structure. The junction's potential comes from a slab of 245 atoms, with about 15 Å or more of each crystal, k-points that span 38 Å or more, a Gaussian smearing of 0.1 eV and no search for lower electronic states. Each crystal's potential comes from a bulk run of its own. The plane waves fade out smoothly around 450 eV in r²SCAN, 390 eV in PBEsol and 570 eV in LAK. The conductance per area, G, is averaged over the electrons' energies at 300 K, with the atoms at rest, and is summed over 74 inequivalent k-points in r²SCAN, on a fixed mesh of 12×12. With G₁ and G₂ the perfect crystals' ballistic conductances, the specific resistance is 1/G − (1/G₁ + 1/G₂)/2, a formula that takes the arriving electrons' directions to be randomised. 1 fΩ m² is 10⁻¹⁵ Ω m².", "adhesion": "The work of separation is the least that was found for a cut at the join, with the foreign atoms free to take any place on either face, so a fast crack may need more. The leads' atoms only relax after each such move, though that can rebuild a face. None comes from or goes to the bulk on parting, so the faces keep any vacancies of the join. The potentials relaxed 934 partings, and r²SCAN their best 6. Those came from two independent searches, whose works differed by 0.13 J/m² (5.8%). They tried other places for the foreign atoms only in cuts that ran among them or within about a plane of the nearest, though then from any depth, and only relaxed the other cuts. Each half keeps the stack's plane lattice, and was shaken and relaxed by r²SCAN, with no other search for reconstructions. The energies are single points with 28 k-points and 0.15 eV of smearing, extrapolated to none, each with a search for lower electronic states, which tries other magnetic orders in r²SCAN only. PBEsol and RPBE use r²SCAN's structures, scaled evenly to their own mean volume of the two leads."}, "checks_and_errors": {"resistance": "This method missed its lab check. On sharp joins of 27 pairs of elemental metals, the main method differed from the resistances measured in cold, mostly sputtered multilayers by a factor of 1.8 on average, with 16 too high, and several off by over threefold. A magnet counted by a quarter of the sum of its two spins' resistances. Without the 4 pairs that mix most in those samples the mean factor was 1.6. Where two pairs' measurements differ by over 75%, it ordered them rightly 83% of the time. Through a layer of h-BN it was many orders of magnitude under the one measurement, whose transferred sheet may not have been in clean contact. We found no usable measurement for a conducting liner, a residue or a compound's join. As a second code, SIESTA with TBtrans repeated 88 of our smaller junctions in PBEsol, on the same structures and by the same formula. Of those, 53 had a liner or residue, and 81 were drawn at random. It gave no result on 2 more. It hadn't finished 2 more. Our DFT code's whole resistance differed from SIESTA's by a median 1.9%, and by at most 17%.", "adhesion": "Works of adhesion missed our lab check, on 12 similar pairs, nearly all with Cu. Clean cells at 0 K differed from the measurements, most of which were made hot, by 99% of their size on average (10 too high).", "our_tests_of_these_stacks": "In 12 stacks, longer leads with refined k-points moved the resistance by under 4%, but by 9% through graphene. In eight, denser k-points moved the work by under 1%. The structure is far less sure. Nearly tied forms have differed twofold in resistance. In ten such joins a repeat of 1.6 to 2 times the area, with nearly the same amount, changed the resistance by a median 11% and by up to 33%. It changed the work by a median 11% and by up to 43%, except that the weakest join's doubled. Those changes include any misses of the searches. In 12 drawn at random, a search of twice the effort from another seed ended over 0.01 J/m² lower twice and higher twice, by up to 0.09 J/m² (about 4% of a typical work). ", "limits": "A join with foreign atoms is in the lowest form that was found with the conductors' faces free to rearrange, and not as a process would leave it. Leads of one conductor are aligned or twinned, so their clean join has no ordinary grain boundary and little or no resistance, whereas two conductors' has its own. The repeat is too small for wide islands. Semilocal functionals can make an oxide or a halide conduct too well."}, "layers_in_r²SCAN": {"lower Cu": {"crystal": "fcc", "surface_cells": 12, "principal_strains_in_the_plane_percent": [0.0, 0.0], "strain_along_the_normal_percent": 0.0}, "C": {"atoms": {"C": 8}, "atoms_per_nm2": 12.0, "range_of_their_heights_A": 3.65}, "upper Cu": {"crystal": "fcc", "surface_cells": 12, "principal_strains_in_the_plane_percent": [0.0, 0.0], "strain_along_the_normal_percent": 0.0, "least_angle_between_its_closest_rows_and_those_of_the_crystal_below_deg": 0, "orientation": "the lower lead's, turned by 180° about the normal"}, "the_conductor's_atoms_at_the_join_beyond_two_perfect_faces": -3}, "resistance": {"by_method": {"r²SCAN": {"specific_resistance_fOhm_m2": 0.828, "conductance_per_fOhm_m2": 0.58, "perfect_crystal's_ballistic_conductance_per_fOhm_m2": 1.12, "percent_of_channels_reflected": 48.0, "change_in_the_resistance_on_every_other_k_point_percent": 1.1}, "PBEsol": {"specific_resistance_fOhm_m2": 0.806, "conductance_per_fOhm_m2": 0.5872, "perfect_crystal's_ballistic_conductance_per_fOhm_m2": 1.11, "percent_of_channels_reflected": 47.3, "change_in_the_resistance_on_every_other_k_point_percent": 1.2}, "LAK": {"specific_resistance_fOhm_m2": 0.855, "conductance_per_fOhm_m2": 0.5715, "perfect_crystal's_ballistic_conductance_per_fOhm_m2": 1.12, "percent_of_channels_reflected": 48.9, "change_in_the_resistance_on_every_other_k_point_percent": 0.7}}, "range_across_methods_as_percent_of_their_mean": 5.9, "what_it_adds_to_a_via_of_10_by_10_nm_in_r²SCAN_ohm": 8.28}, "adhesion": {"the weakest cut": {"work_of_separation_J_m2": {"r²SCAN": 2.26, "PBEsol": 2.6, "RPBE": 1.45}, "C_atoms_on_each_half": {"lower": 0, "upper": 8}, "outer_layers_of_each_relaxed_half_ending_at_its_face": {"lower": "12 Cu / 12 Cu / 12 Cu", "upper": "12 Cu / 9 Cu + 8 C (over 1.5 Å)"}, "work_functions_of_the_parted_faces_in_r²SCAN_eV": {"lower half": 4.84, "upper half": 4.97}}}, "other_low_forms": [{"r²SCAN_energy_over_the_given_form_J_m2": 0.019, "r²SCAN_specific_resistance_fOhm_m2": 0.828}, {"r²SCAN_energy_over_the_given_form_J_m2": 0.049, "the_conductor's_atoms_at_the_join_beyond_two_perfect_faces": -4, "r²SCAN_specific_resistance_fOhm_m2": 0.841}], "bonds_and_charges_in_r²SCAN": {"C": {"its_atoms": {"C": {"atoms": 8, "mean_bader_charge_e": -0.43}}, "their_neighbours": {"C-C": {"shortest_A": 1.39, "within_1.82_A": {"for_each_atom": 2.0, "mean_A": 1.44}}, "C-Cu": {"shortest_A": 1.9, "within_2.5_A": {"for_each_atom": 4.0, "mean_A": 2.17}}}, "the_leads'_atoms_within_its_range_of_heights": {"Cu": {"atoms": 21, "mean_bader_charge_e": 0.1}}, "the_leads'_atoms_that_it_touches_beyond_that_range": {"Cu": {"atoms": 8, "mean_bader_charge_e": 0.15}}}, "the leads' deeper relaxed planes": {"lower Cu": {"Cu": {"atoms": 19, "mean_bader_charge_e": 0.0}}, "upper Cu": {"Cu": {"atoms": 21, "mean_bader_charge_e": 0.0}}}, "net_bader_charge_e_per_nm2": {"C": -5.2}}, "notes": ["From the bottom up, the repeat's layers of atoms around the C are 12 Cu / 12 Cu / 2 C / 10 Cu + 2 C / 2 C / 11 Cu + 1 C / 1 C / 12 Cu / 12 Cu, with 2.1, 1.5, 0.7, 1.1, 1.1, 0.8, 1.3 and 2.1 Å between their mean heights. Those foreign atoms have 8 bonds to each other. The plane there that the fewest bonds between the leads' atoms cross has 69% as many as in the lower crystal, counting a bond as fading from 2.6 to 2.91 Å.", "On parting, 10 Cu of the leads moved by over 1 Å (up to 2.8), and the work includes whatever that rebuilding gains."], "structure": {"about": "The relaxed slab. Its first 24 atoms and its next 24 are perfect crystal, which the lower and the upper lead continue.", "cell_A": [[8.7585, 0.0, 0.0], [-4.3793, 7.5851, 0.0], [0.0, 0.0, 34.0]], "atoms_A": [["Cu", -2.92, 5.057, 8.564], ["Cu", 1.46, 0.0, 8.564], ["Cu", 1.46, 2.528, 8.564], ["Cu", 1.46, 5.057, 8.564], ["Cu", 5.839, 0.0, 8.564], ["Cu", 5.839, 2.528, 8.564], ["Cu", -0.73, 3.793, 8.564], ["Cu", -0.73, 6.321, 8.564], ["Cu", 3.649, 1.264, 8.564], ["Cu", 3.649, 3.793, 8.564], ["Cu", 3.649, 6.321, 8.564], ["Cu", -0.73, 1.264, 8.564], ["Cu", -3.649, 6.321, 6.5], ["Cu", 0.73, 1.264, 6.5], ["Cu", 0.73, 3.793, 6.5], ["Cu", 0.73, 6.321, 6.5], ["Cu", 5.109, 1.264, 6.5], ["Cu", 5.109, 3.793, 6.5], ["Cu", -1.46, 5.057, 6.5], ["Cu", 2.92, 0.0, 6.5], ["Cu", 2.92, 2.528, 6.5], ["Cu", 2.92, 5.057, 6.5], ["Cu", 7.299, 0.0, 6.5], ["Cu", -1.46, 2.528, 6.5], ["Cu", -2.128, 3.779, 23.291], ["Cu", 6.631, 1.25, 23.291], ["Cu", 2.252, 6.307, 23.291], ["Cu", 2.252, 3.779, 23.291], ["Cu", 2.252, 1.25, 23.291], ["Cu", -2.128, 6.307, 23.291], ["Cu", 4.441, 5.043, 23.291], ["Cu", 4.441, 2.515, 23.291], ["Cu", 0.062, 7.571, 23.291], ["Cu", 0.062, 5.043, 23.291], ["Cu", 0.062, 2.515, 23.291], ["Cu", -4.317, 7.571, 23.291], ["Cu", -2.858, 5.043, 25.355], ["Cu", 5.901, 2.515, 25.355], ["Cu", 1.522, 7.571, 25.355], ["Cu", 1.522, 5.043, 25.355], ["Cu", 1.522, 2.515, 25.355], ["Cu", -2.858, 7.571, 25.355], ["Cu", 3.711, 6.307, 25.355], ["Cu", 3.711, 3.779, 25.355], ["Cu", 3.711, 1.25, 25.355], ["Cu", -0.668, 6.307, 25.355], ["Cu", -0.668, 3.779, 25.355], ["Cu", -0.668, 1.25, 25.355], ["Cu", 1.73, 2.493, 14.86], ["Cu", 3.705, 6.331, 14.87], ["Cu", 1.551, 7.429, 14.867], ["Cu", 5.987, 2.204, 14.759], ["Cu", -0.578, 6.272, 14.853], ["Cu", -2.803, 7.5, 14.878], ["Cu", 3.767, 1.14, 14.86], ["Cu", 1.591, 4.97, 14.86], ["Cu", 2.286, 6.221, 17.017], ["Cu", -0.552, 1.174, 14.801], ["Cu", -0.564, 3.679, 14.769], ["Cu", -1.416, 2.475, 12.7], ["Cu", -1.454, 5.049, 12.755], ["Cu", 2.965, 0.034, 12.711], ["Cu", 2.975, 2.536, 12.707], ["Cu", 2.834, 5.068, 12.618], ["Cu", 7.306, -0.006, 12.721], ["Cu", 0.793, 1.269, 12.728], ["Cu", 0.695, 3.772, 12.666], ["Cu", 0.724, 6.317, 12.722], ["Cu", 5.147, 1.221, 12.683], ["Cu", 5.155, 3.758, 12.631], ["Cu", -3.669, 6.374, 12.628], ["Cu", -2.164, 3.793, 10.626], ["Cu", -2.174, 6.323, 10.636], ["Cu", 2.203, 1.262, 10.64], ["Cu", 2.19, 3.781, 10.601], ["Cu", 2.19, 6.339, 10.622], ["Cu", 6.582, 1.266, 10.619], ["Cu", 0.016, 2.524, 10.623], ["Cu", 0.004, 5.065, 10.645], ["Cu", 4.385, -0.004, 10.624], ["Cu", 4.392, 2.519, 10.623], ["Cu", 4.374, 5.06, 10.598], ["Cu", 0.005, 0.018, 10.63], ["Cu", -4.284, 7.469, 17.006], ["Cu", 4.438, 2.307, 17.111], ["Cu", 0.09, 7.445, 17.017], ["Cu", 0.211, 4.959, 17.037], ["Cu", 4.407, 4.996, 17.27], ["Cu", 6.664, 1.066, 16.955], ["Cu", 2.34, 3.676, 17.053], ["Cu", 2.292, 1.117, 17.005], ["Cu", -2.093, 6.218, 17.081], ["Cu", -0.642, 1.303, 19.063], ["Cu", 3.719, 6.344, 19.164], ["Cu", 3.709, 3.738, 19.218], ["Cu", 3.711, 1.2, 19.153], ["Cu", -0.646, 6.3, 19.151], ["Cu", -0.62, 3.829, 19.247], ["Cu", 5.87, 2.505, 19.209], ["Cu", 1.522, 7.544, 19.126], ["Cu", 1.584, 5.032, 19.146], ["Cu", 1.559, 2.488, 19.108], ["Cu", -2.856, 7.544, 19.116], ["Cu", -2.866, 5.07, 19.267], ["Cu", -1.385, 2.512, 21.255], ["Cu", 7.364, 0.007, 21.191], ["Cu", 2.997, 5.05, 21.242], ["Cu", 2.979, 2.495, 21.237], ["Cu", -1.402, 7.563, 21.224], ["Cu", -1.381, 5.053, 21.263], ["Cu", 5.173, 3.77, 21.257], ["Cu", 5.169, 1.231, 21.229], ["Cu", 0.803, 6.302, 21.215], ["Cu", 0.827, 3.774, 21.227], ["Cu", 0.794, 1.246, 21.187], ["Cu", -3.591, 6.322, 21.262], ["C", 5.055, 3.623, 15.888], ["C", 4.426, 4.209, 14.736], ["C", 3.126, 3.866, 14.207], ["C", -2.406, 4.256, 16.015], ["C", -2.215, 5.261, 14.986], ["C", -1.393, 3.818, 16.931], ["C", 5.341, 5.234, 14.172], ["C", -1.549, 2.764, 17.817], ["Cu", 0.236, 2.38, 16.853]]}, "run_times": ["r²SCAN relaxation of a bulk crystal, in our DFT code (1 atoms): 5 s on 8 vCPUs (AMD EPYC).", "r²SCAN relaxation of the bulk crystals on their common plane lattice, in our DFT code (1 atoms): 6 s on 8 vCPUs (AMD EPYC).", "search for the stack's forms with the learned potentials PET-MAD-XS and PET-MAD, 10 runs (124 to 128 atoms): 1,465 to 4,922 s each on 16 vCPUs (AMD EPYC, Intel Xeon).", "r²SCAN relaxation of the stack, in our DFT code, 12 runs (122 to 125 atoms): 20 to 32 s each on one H200.", "r²SCAN single point of a strained bulk crystal, in our DFT code (1 atoms): 15 s on 8 vCPUs (AMD EPYC).", "r²SCAN single point, in our DFT code, 5 runs (48 to 125 atoms): 19 to 54 s each on one H200.", "search for the weakest cut with the learned potentials PET-MAD-XS and PET-MAD, 2 runs (125 atoms): 410 to 929 s each on 16 vCPUs (AMD EPYC, Intel Xeon).", "r²SCAN relaxation of one of the parted halves, in our DFT code, 12 runs (48 to 77 atoms): 8 to 17 s each on one H200.", "PBEsol relaxation of a bulk crystal, in our DFT code (1 atoms): 5 s on 8 vCPUs (AMD EPYC).", "PBEsol single point, in our DFT code, 3 runs (48 to 125 atoms): 15 to 29 s each on one H200.", "RPBE relaxation of a bulk crystal, in our DFT code (1 atoms): 5 s on 8 vCPUs (AMD EPYC).", "RPBE single point, in our DFT code, 3 runs (48 to 125 atoms): 17 to 29 s each on one H200.", "r²SCAN transmission in our DFT code, 3 runs (244 to 245 atoms): 87 to 112 s each on one H200.", "PBEsol transmission in our DFT code (245 atoms): 79 s on one H200.", "LAK transmission in our DFT code (245 atoms): 109 s on one H200."]}